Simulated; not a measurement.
{"formula": "BiSb9", "space_group": "Cm", "property": "relaxed structure and formation energy", "method": {"name": "r²SCAN+rVV10", "program": "dft"}, "notes": ["A learned potential took the relaxation's first steps, and DFT finished it. No distortion of lower symmetry was looked for, except any that an order of spins or orbitals brings, so the crystal may be unstable against one.", "The values with spin–orbit coupling rest on a further run, with no atom moved. All the others leave it out.", "The hull is built from a list of measured and predicted phases of these elements, in the same method. Most of those were relaxed by a learned potential and then loosely by DFT, which in a few left the potential's cell as it was.", "Without spin–orbit coupling, which lowers free atoms of Tl, Pb, Bi and Po, the cohesive energy is too high.", "The states at the Fermi level are averaged over about 0.1 eV.", "A label such as Sb1 counts that element's sites, in the structure's order.", "The formation energy is relative to rhombohedral Bi and rhombohedral Sb.", "Our list of phases has no other structure of this formula, so none was compared."], "structure": {"cell": {"a": 7.53, "b": 21.748, "c": 4.566, "beta": 123.28}, "sites": [["Bi", "2a", 0, 0, 0], ["Sb", "2a", 0.4757, 0, 0.4046], ["Sb", "4b", 0.0064, 0.3996, 0.0105], ["Sb", "4b", 0.4695, 0.1993, 0.4065], ["Sb", "4b", 0.4684, 0.3971, 0.407], ["Sb", "4b", 0.5056, 0.2987, 0.0113]], "relaxed_in": "r²SCAN+rVV10", "before_relaxation": {"source": "a guess, made by putting other elements into another crystal's structure, and relaxing or resizing it with learned potentials", "space_group": "Cm", "cell": {"a": 7.517, "b": 21.734, "c": 4.66, "beta": 122.48}, "sites": [["Bi", "2a", 0, 0, 0], ["Sb", "2a", 0.4721, 0, 0.3954], ["Sb", "4b", 0.0029, 0.3996, 0.0084], ["Sb", "4b", 0.4598, 0.1997, 0.387], ["Sb", "4b", 0.4613, 0.3973, 0.3916], ["Sb", "4b", 0.4988, 0.2992, 0.0027]]}}, "values": {"formation_energy_eV_per_atom": 0.0, "energy_above_hull_meV_per_atom": 3, "cohesive_energy_eV_per_atom": 2.77, "band_gap_eV": 0.0, "states_at_fermi_level_per_eV_per_atom": 0.04, "unenhanced_sommerfeld_coefficient_mJ_per_K2_per_mol_of_atoms": 0.09, "density_g_per_cm3": 6.93, "volume_Å3_per_atom": 31.25, "magnetic_order": "none", "formation_energy_with_spin_orbit_eV_per_atom": 0.006, "band_gap_with_spin_orbit_eV": 0.0, "states_at_fermi_level_with_spin_orbit_per_eV_per_atom": 0.03, "dimensions_of_bonding": 3, "is_polar": true, "nearest_neighbours_Å": {"Sb–Sb": 2.91, "Bi–Sb": 3.0}, "neighbours": {"Bi": "6 Sb (3 at 3.00, 1 at 3.35 and 2 at 3.42 Å) [octahedron, uneven bonds, angles 80 to 96°]", "Sb1": "4 Sb (2 at 2.92 and 2 at 3.43 Å) and 2 Bi at 3.00 and 3.35 Å", "Sb2": "6 Sb (3 at 2.91 to 2.92 and 3 at 3.39 to 3.43 Å) [octahedron, uneven bonds, angles 79 to 96°]", "Sb3": "6 Sb (3 at 2.92 and 3 at 3.39 to 3.42 Å) [octahedron, uneven bonds, angles 79 to 97°]", "Sb4": "4 Sb (2 at 2.91, 1 at 3.38 and 1 at 3.43 Å) and 2 Bi at 3.00 and 3.42 Å", "Sb5": "6 Sb (3 at 2.91 to 2.92 and 3 at 3.38 to 3.42 Å) [octahedron, uneven bonds, angles 78 to 97°]"}, "lowest_mixture_of_other_formulas": [{"formula": "Sb", "share_of_atoms": 0.8}, {"formula": "BiSb", "space_group": "R3m", "share_of_atoms": 0.2, "formation_energy_eV_per_atom": -0.015, "structure_is_from": "the Materials Project"}], "energy_above_that_mixture_meV_per_atom": 3}, "notes_on_the_results": {"notes": ["The relaxed crystal is itself among the listed phases, one built by analogy with a form of Sc₅BiSb₄.", "No moments survive from a start with parallel spins.", "It has no gap, as the valence and conduction bands overlap, by at least 0.38 eV.", "With spin–orbit coupling it has no gap, as the valence and conduction bands overlap by at least 0.30 eV. Without it there is none, as they overlap by at least 0.38 eV. The two overlaps come from different k-points, so a change in them needn't all be the coupling's."], "on_the_method": {"known_error": "On compounds with a large volume per atom in our tests, it missed measured formation enthalpies by 0.06 eV per atom and volumes by 1.7% on average. Its competing phases and elements may have used any of our builds. Put on one zero, their energies agreed within 0.13 meV per atom in nine of ten, but about one magnetic run in fifty ended in another state."}}, "run_times": {"relaxation_and_ground_state": ["The learned potential PET-MAD, first guess at the structure, which DFT may not use (10 atoms): 10 s on 4 vCPUs (AMD EPYC).", "r²SCAN+rVV10 single point, 2 runs (10 atoms): 18 s (36 k-points, spin-polarised) and 18 s (120 k-points, light settings) on 4 vCPUs (AMD EPYC).", "r²SCAN+rVV10 single point (10 atoms, 120 k-points, spin-polarised, light settings): 15 s on 16 vCPUs (AMD EPYC).", "r²SCAN+rVV10 relaxation, 3 runs (10 atoms): from 19 s (60 k-points, 9 steps) to 36 s (297 k-points, 5 steps) on 16 vCPUs (AMD EPYC), summing to 81 s.", "r²SCAN+rVV10 single point with band energies, 3 runs (10 atoms, 140 k-points): from 16 s (bands at 30 k-points) to 26 s (bands at 240 k-points) on 16 vCPUs (AMD EPYC), summing to 59 s.", "r²SCAN+rVV10 single point with density of states (10 atoms, 60 k-points, 480-point k-mesh for the density of states): 29 s on 16 vCPUs (AMD EPYC).", "r²SCAN+rVV10+SOC single point with density of states (10 atoms, 60 k-points, 480-point k-mesh for the density of states): 3.8 min on 16 vCPUs (AMD EPYC).", "r²SCAN+rVV10+SOC single point with band energies (10 atoms, 60 k-points, bands at 11 k-points): 31 s on 16 vCPUs (AMD EPYC).", "Together these used 2.0 vCPU-hours."]}}